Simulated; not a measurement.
{"material": "amorphous Al₂O₃", "defect": "Si in place of O", "method": "These results are calculated by density functional theory, in the hybrid HSE06 unless a key names another functional. The film is modelled by 6 periodic cells, with no surface, which were chosen from 8 for a low energy and a wide gap. First the learned potential PET-MAD-S 1.6 quenched them from the melt at about 60 K/ps, with springs to keep hot anions from pairing. r²SCAN then aged each by keeping whichever of over 100 local disturbances lowered it, and r²SCAN+rVV10 relaxed it to zero stress. Plain r²SCAN then relaxed its atoms once more. Each site is a random O atom of a cell. The film only relaxes about the defect, and isn't melted or annealed with it, so an impurity that was there during growth may be bonded otherwise. Our plane-wave PAW DFT code relaxed each charge at fixed volume and spin, first in r²SCAN (500 eV) from distorted starts and from the neighbouring charges' structures, and then in HSE06 (450 eV) from the best of those, at the k-point (¼, ¼, ¼), with Γ too for the band edges. Spin–orbit coupling and zero-point motion are left out. Charged cells have Kumagai and Oba's correction, and vertical levels that of Gake et al., both in our own code, with the film's dielectric constants from perturbation theory in r²SCAN, at Γ in one to three of its cells.", "known_error": "In our tests, mostly on vacancies, H and main-group guests in oxides and nitrides, a site's thermodynamic level in HSE06 moved by 0.05 eV in VASP at the same structures (root mean square), by 0.2 in a cell four times as large, and by 0.2 with 60% more starts, which moved a mean of six sites by 0.1. Most hardly moved, and a few by 1 eV or more. Those starts moved HSE06's vertical levels by 0.4 eV, and formation energies in both HSE06 and r²SCAN by 0.2, apart from two sites in Si₃N₄. Where we compared them, HSE06's gaps of such cells lay from about 1.5 eV under measured ones (SiO₂ and AlN) to about 1 over (Nb₂O₅), so whether a level near an edge is in a real film's gap isn't settled.", "check_against_measurements": "In HSE06, eleven vertical levels in amorphous oxides were 0.9 eV from measured absorption, photoemission and detrapping energies (root mean square), which misses our bar of 0.6, though an absorption also has the attraction that these leave out. The error in a change was 1.2 eV, against 2.1 for predicting none. HSE06's thermodynamic levels in two silicate glasses failed against redox potentials in melts: under 80% of pairs were in order, and changes were worse than predicting none. A melt compensates each charge and these cells don't, and the errors follow the defect's charge, by about 1 eV for each unit.", "definitions": "A level is the Fermi level at which two relaxed charges are equal in energy, whatever barrier lies between them. A vertical level keeps the atoms of its first charge, and has no attraction between electron and hole. Each method's edges are its own highest filled and lowest empty levels of the same cell with nothing added. They can be tail states, and they and the film's own traps can lie on the miscoordinated atoms that a fast quench leaves. U is the level at which a charge gains an electron less that at which it loses one. It is given only at sites where every carrier is on or beside the defect, so its mean needn't be the difference of the mean levels. A carrier counts as spread if under about half of it lies in a sphere of 15 atoms' volume. So small a cell can't hold a shallow, hydrogen-like state. A state with no unpaired electron is spin-restricted. Each method has its own state of each charge, which is the lowest that it found, except that one with a spread carrier has to be 0.7 eV lower to count, and one with a carrier trapped elsewhere 0.5 eV. Charges that weren't tried can be lower, as the film itself can trap further carriers. A bond is any contact within 0.45 Å of the covalent radii's sum that no third atom bridges at over 80°. Formation energies have the Fermi level at the method's own valence edge, and exchange atoms with Si and O₂ molecules. They leave out what the glass itself gained, where undoing the defect shows a gain. An atom's spin or share is that in its Voronoi cell.", "charges_tried": ["+2", "+1", "0", "−1", "−2"], "site": "6 of 6", "place_angstrom": [1.16, 11.48, 2.37], "bonds_of_the_O_that_was_there_in_r2scan": "Al at 1.74, Al at 1.86, Al at 1.97 Å", "the_host_cells_atoms_by_number_of_bonds_in_r2scan": {"Al": {"4": 23, "5": 18, "6": 3}, "O": {"2": 2, "3": 60, "4": 4}}, "structure_before_relaxing_made_from_the_r2scan_host": {"lattice_angstrom": [[10.379, -0.126, -0.168], [-0.122, 10.994, 0.298], [-0.164, 0.294, 10.325]], "positions_angstrom": {"Al1": [9.37, 5.5, 9.98], "Al2": [4.65, 4.14, 8.92], "Al3": [6.24, 9.67, 0.53], "Al4": [5.31, 1.0, 8.33], "Al5": [2.15, 4.43, 6.67], "Al6": [9.16, 10.41, 7.39], "Al7": [10.15, 7.38, 1.06], "Al8": [6.72, 7.25, 6.27], "Al9": [5.57, 5.66, 3.26], "Al10": [0.75, 8.6, 6.04], "Al11": [1.83, 10.7, 7.97], "Al12": [3.55, 9.36, 9.43], "Al13": [1.16, 7.33, 8.89], "Al14": [2.05, 1.73, 5.33], "Al15": [7.47, 1.43, 6.8], "Al16": [10.28, 11.08, 3.56], "Al17": [8.65, 8.2, 3.78], "Al18": [3.04, 5.98, 4.01], "Al19": [3.95, 3.55, 1.84], "Al20": [4.0, 6.62, 7.93], "Al21": [2.92, 0.42, 2.65], "Al22": [7.67, 2.97, 0.29], "Al23": [0.22, 1.63, 0.87], "Al24": [8.01, 4.48, 5.14], "Al25": [8.55, 0.62, 9.44], "Al26": [1.61, 8.7, 3.57], "Al27": [1.1, 4.72, 2.21], "Al28": [7.91, 8.29, 9.04], "Al29": [9.87, 2.8, 3.22], "Al30": [7.86, 5.78, 2.03], "Al31": [0.35, 6.05, 4.68], "Al32": [4.38, 8.55, 2.34], "Al33": [7.7, 0.39, 2.15], "Al34": [0.78, 10.07, 10.88], "Al35": [10.03, 5.36, 7.37], "Al36": [4.69, 3.72, 5.64], "Al37": [6.99, 10.04, 4.84], "Al38": [2.98, 2.4, 10.17], "Al39": [3.97, 9.02, 6.15], "Al40": [5.11, 0.81, 4.88], "Al41": [5.52, 6.89, 0.17], "Al42": [7.06, 4.31, 7.69], "Al43": [6.58, 2.65, 3.2], "Al44": [0.52, 2.28, 8.1], "O45": [4.55, 5.19, 4.71], "O46": [7.18, 8.22, 4.81], "O47": [6.41, 8.48, 9.95], "O48": [0.77, 9.97, 4.61], "O49": [6.97, 5.53, 6.29], "O50": [1.69, 1.3, 7.05], "O51": [0.57, 3.09, 1.83], "O52": [8.92, 2.34, 10.09], "O53": [8.6, 4.95, 8.4], "O54": [5.81, 9.51, 2.21], "O55": [10.44, 4.52, 3.46], "O56": [5.61, 1.06, 6.58], "O57": [8.2, 3.13, 3.87], "O58": [7.76, 3.13, 6.46], "O59": [5.17, 9.98, 5.28], "O60": [2.89, 7.78, 8.69], "O61": [2.81, 4.63, 2.67], "O62": [3.76, 3.77, 0.11], "O63": [8.71, 7.18, 10.12], "O64": [7.9, 10.87, 6.22], "O65": [0.64, 3.85, 7.33], "O66": [8.39, 4.48, 0.94], "O67": [7.63, 10.67, 0.83], "O68": [3.2, 5.08, 7.87], "O69": [5.5, 3.97, 2.48], "O70": [1.29, 2.3, 9.73], "O71": [0.74, 8.18, -0.24], "O72": [4.92, 7.58, 6.72], "O73": [1.93, 5.6, 5.42], "O74": [5.42, 2.56, 4.56], "O75": [4.33, 7.06, 3.25], "O76": [9.32, 1.2, 2.35], "O77": [6.41, 3.8, 9.38], "O78": [3.05, 9.62, 2.83], "O79": [6.94, 1.99, 1.59], "O80": [3.31, 0.85, 4.36], "O81": [7.06, 1.18, 8.53], "O82": [4.19, 8.06, 0.6], "O83": [9.46, 1.14, 7.66], "O84": [2.98, 3.16, 5.77], "O85": [8.5, 10.0, 3.59], "O86": [2.47, 8.45, 5.41], "O87": [6.21, 6.28, 1.62], "O88": [0.34, 5.85, 1.19], "O89": [2.14, 10.47, 9.74], "O90": [10.05, 7.63, 4.68], "O91": [1.61, 6.89, 3.4], "O92": [10.93, 8.78, 1.91], "O93": [3.58, 1.74, 1.61], "O94": [5.32, 3.91, 7.24], "O95": [10.02, 11.2, 10.48], "O96": [4.12, 2.17, 8.88], "O97": [3.39, 10.0, 7.56], "O98": [0.5, 5.73, 9.14], "O99": [4.87, 10.58, 9.69], "O100": [6.63, 0.63, 3.67], "O101": [5.1, 6.08, 9.18], "O102": [7.79, 7.94, 7.4], "O103": [0.53, 7.24, 7.24], "O104": [0.4, 9.88, 7.29], "O105": [7.31, 5.49, 3.72], "O106": [0.53, 1.77, 4.43], "O107": [8.49, 9.93, 8.92], "O108": [8.81, 7.24, 2.33], "O109": [9.52, 5.26, 5.68], "Si110": [1.16, 11.48, 2.37]}}, "gap_in_hse06_ev": 5.28, "gap_in_r2scan_ev": 4.16, "levels": [{"charges": "+2/+1", "above_valence_edge_in_hse06_ev": 3.37, "below_conduction_edge_in_hse06_ev": 1.9, "above_valence_edge_in_r2scan_ev": 2.53}, {"charges": "+1/0", "above_valence_edge_in_hse06_ev": 2.86, "below_conduction_edge_in_hse06_ev": 2.41, "above_valence_edge_in_r2scan_ev": 2.05}, {"charges": "0/−1", "above_valence_edge_in_hse06_ev": 5.16, "below_conduction_edge_in_hse06_ev": 0.12, "above_valence_edge_in_r2scan_ev": 4.21}, {"charges": "−1/−2", "above_valence_edge_in_hse06_ev": 4.02, "below_conduction_edge_in_hse06_ev": 1.26, "above_valence_edge_in_r2scan_ev": 3.2}, {"charges": "+2/0", "above_valence_edge_in_hse06_ev": 3.12, "below_conduction_edge_in_hse06_ev": 2.16, "above_valence_edge_in_r2scan_ev": 2.29}, {"charges": "0/−2", "above_valence_edge_in_hse06_ev": 4.59, "below_conduction_edge_in_hse06_ev": 0.69, "above_valence_edge_in_r2scan_ev": 3.71}], "vertical_levels": [{"from_charge": "+1", "to_charge": "+2", "above_valence_edge_in_hse06_ev": 0.58, "below_conduction_edge_in_hse06_ev": 4.7}, {"from_charge": "+1", "to_charge": "0", "above_valence_edge_in_hse06_ev": 4.06, "below_conduction_edge_in_hse06_ev": 1.22}, {"from_charge": "0", "to_charge": "+1", "above_valence_edge_in_hse06_ev": 1.74, "below_conduction_edge_in_hse06_ev": 3.54}, {"from_charge": "−1", "to_charge": "0", "above_valence_edge_in_hse06_ev": 2.83, "below_conduction_edge_in_hse06_ev": 2.45}, {"from_charge": "−1", "to_charge": "−2", "above_valence_edge_in_hse06_ev": 5.56, "below_conduction_edge_in_hse06_ev": -0.29, "notes_on_hse06": ["Here it lies within the conduction band."]}, {"from_charge": "−2", "to_charge": "−1", "above_valence_edge_in_hse06_ev": 2.35, "below_conduction_edge_in_hse06_ev": 2.92}], "u_by_charge_in_hse06_ev": {"+1": -0.51, "0": 2.29, "−1": -1.14}, "states_in_hse06": [{"charge": "+2", "unpaired_electrons": 0, "carriers": "on or beside the defect", "lowest_of_the_charges_tried_at_fermi_levels": "below 3.12 eV", "formation_energy_in_r2scan_ev": 4.19, "correction_included_in_hse06_ev": 0.96, "bonds_of_the_added_Si": "O at 1.69, O at 1.72, Al at 2.28, Al at 2.38 Å", "new_bonds_between_anions": ["O92–Si110 at 1.69 Å", "O95–Si110 at 1.72 Å"], "unpaired_electrons_tried_in_either_method": [0, 2], "starts": {"HSE06": 1, "r²SCAN": 14}, "largest_force_ev_per_angstrom": 0.025, "relaxed_positions_of_atoms_that_moved_over_0.15_angstrom": {"Al3": [6.19, 9.79, 0.44], "Al6": [9.0, 10.05, 7.47], "Al7": [10.82, 7.24, 1.55], "Al8": [6.83, 7.35, 6.48], "Al9": [5.72, 5.8, 3.24], "Al10": [0.69, 8.31, 6.11], "Al11": [1.76, 10.52, 7.74], "Al13": [1.27, 6.99, 8.96], "Al15": [7.35, 1.38, 6.72], "Al16": [9.91, 10.92, 3.89], "Al17": [8.57, 7.96, 3.88], "Al18": [3.08, 6.0, 3.87], "Al19": [4.04, 3.68, 1.78], "Al21": [3.05, 0.47, 2.5], "Al23": [0.21, 2.02, 0.42], "Al26": [1.94, 8.8, 3.88], "Al27": [1.09, 4.46, 2.24], "Al28": [8.01, 8.23, 9.28], "Al29": [9.71, 2.66, 3.34], "Al30": [8.03, 6.01, 1.75], "Al31": [0.21, 5.82, 4.76], "Al33": [7.49, 0.33, 2.17], "Al34": [0.33, 9.77, 10.26], "Al35": [10.06, 5.11, 7.46], "Al44": [0.62, 2.13, 7.88], "O46": [7.14, 8.18, 4.97], "O47": [6.42, 8.62, 9.87], "O48": [0.7, 9.75, 4.74], "O49": [7.09, 5.64, 6.41], "O50": [1.73, 1.15, 6.88], "O51": [0.57, 2.83, 1.87], "O54": [5.84, 9.69, 2.15], "O55": [10.47, 4.33, 3.5], "O57": [8.07, 3.26, 3.91], "O63": [8.37, 6.88, 10.27], "O65": [0.73, 3.74, 7.23], "O69": [5.58, 4.13, 2.43], "O70": [1.34, 2.39, 9.54], "O71": [0.68, 7.72, -0.15], "O72": [5.04, 7.63, 6.87], "O73": [1.92, 5.63, 5.23], "O76": [8.97, 1.16, 2.74], "O78": [3.23, 9.66, 3.02], "O79": [6.79, 1.97, 1.58], "O81": [7.05, 0.92, 8.43], "O83": [9.62, 0.88, 7.86], "O85": [8.41, 9.8, 3.74], "O86": [2.53, 8.32, 5.53], "O87": [6.32, 6.49, 1.62], "O88": [0.34, 5.66, 1.29], "O89": [1.84, 10.28, 9.49], "O90": [9.97, 7.36, 4.8], "O91": [1.66, 7.16, 3.14], "O92": [11.18, 9.05, 1.55], "O93": [3.63, 1.88, 1.57], "O95": [10.21, 11.38, 10.8], "O98": [0.51, 5.44, 9.25], "O99": [4.7, 10.66, 9.71], "O102": [7.97, 8.32, 7.52], "O103": [0.6, 6.93, 7.31], "O104": [0.29, 9.62, 7.29], "O105": [7.49, 5.78, 3.7], "O107": [9.01, 9.74, 9.31], "O108": [9.13, 7.31, 2.33], "O109": [9.51, 5.02, 5.77], "Si110": [0.74, 10.8, 2.14]}}, {"charge": "+1", "unpaired_electrons": 1, "carriers": "on or beside the defect", "formation_energy_in_r2scan_ev": 6.72, "correction_included_in_hse06_ev": 0.31, "bonds_of_the_added_Si": "O at 1.66, Al at 2.55, Al at 2.56, Al at 2.58 Å", "new_bonds_between_anions": ["O93–Si110 at 1.66 Å"], "atoms_with_most_spin": [{"atom": "Si110", "spin": 0.51}, {"atom": "Al19", "spin": 0.13, "from_the_added_atom_angstrom": 2.6, "bonds": "O at 1.74, O at 1.74, O at 1.74, Si at 2.58 Å"}], "unpaired_electrons_tried_in_either_method": [1, 3], "starts": {"HSE06": 1, "r²SCAN": 14}, "largest_force_ev_per_angstrom": 0.012, "relaxed_positions_of_atoms_that_moved_over_0.15_angstrom": {"Al4": [5.31, 0.97, 8.5], "Al6": [9.3, 10.51, 7.38], "Al9": [5.6, 5.49, 3.23], "Al11": [2.09, 10.84, 7.64], "Al14": [1.93, 1.89, 5.65], "Al16": [10.93, 11.37, 3.54], "Al21": [4.94, -0.65, 3.02], "Al23": [0.14, 1.84, 0.78], "Al32": [4.3, 8.15, 2.1], "Al33": [8.01, 0.33, 2.18], "Al34": [0.83, 10.07, 10.63], "Al37": [7.16, 10.08, 4.89], "Al40": [4.73, 0.83, 5.28], "Al41": [5.68, 6.8, 0.05], "Al43": [6.5, 2.42, 3.25], "Al44": [0.36, 2.44, 8.17], "O48": [0.81, 9.97, 4.41], "O50": [1.54, 1.47, 7.32], "O54": [5.67, 9.31, 2.15], "O56": [5.65, 0.93, 6.76], "O59": [5.04, 10.03, 5.12], "O67": [7.72, 10.56, 0.89], "O69": [5.44, 3.79, 2.53], "O70": [1.15, 2.61, 9.75], "O74": [5.4, 2.39, 4.72], "O75": [4.36, 6.82, 3.15], "O76": [9.65, 1.1, 2.34], "O78": [3.31, 9.33, 2.91], "O79": [7.15, 1.93, 1.65], "O80": [3.01, 0.54, 5.56], "O81": [7.06, 1.1, 8.67], "O82": [4.23, 7.86, 0.4], "O89": [2.15, 10.45, 9.51], "O92": [11.16, 8.83, 1.73], "O93": [4.17, 0.88, 2.95], "O95": [10.16, 11.32, 10.58], "O97": [3.62, 9.89, 7.59], "O99": [4.84, 10.57, 9.84], "O100": [6.63, 0.41, 3.47], "O101": [5.2, 6.04, 9.06], "O104": [0.52, 10.02, 7.11], "O106": [0.58, 1.93, 4.54], "O107": [8.69, 9.93, 8.92], "Si110": [2.64, 12.29, 2.48]}}, {"charge": "0", "unpaired_electrons": 0, "carriers": "on or beside the defect", "lowest_of_the_charges_tried_at_fermi_levels": "above 3.12 eV and below 4.59 eV", "formation_energy_in_r2scan_ev": 8.76, "bonds_of_the_added_Si": "O at 1.73, Al at 2.42, Al at 2.50, Al at 2.52 Å", "new_bonds_between_anions": ["O93–Si110 at 1.73 Å"], "unpaired_electrons_tried_in_either_method": [0, 2], "starts": {"HSE06": 1, "r²SCAN": 22}, "largest_force_ev_per_angstrom": 0.033, "relaxed_positions_of_atoms_that_moved_over_0.15_angstrom": {"Al6": [9.33, 10.55, 7.37], "Al9": [5.59, 5.5, 3.23], "Al11": [2.13, 10.87, 7.61], "Al14": [1.93, 1.91, 5.62], "Al16": [11.0, 11.43, 3.53], "Al19": [3.81, 3.57, 1.94], "Al21": [4.94, -0.71, 3.02], "Al23": [0.18, 1.82, 0.77], "Al32": [4.31, 8.13, 2.08], "Al33": [8.03, 0.34, 2.19], "Al34": [0.87, 10.11, 10.64], "Al37": [7.15, 10.08, 4.88], "Al38": [2.9, 2.27, 10.18], "Al40": [4.72, 0.85, 5.12], "Al41": [5.69, 6.8, 0.04], "Al43": [6.52, 2.46, 3.25], "Al44": [0.39, 2.45, 8.18], "O48": [0.81, 10.0, 4.4], "O50": [1.55, 1.49, 7.3], "O54": [5.68, 9.31, 2.13], "O56": [5.65, 0.91, 6.65], "O59": [5.09, 9.96, 5.1], "O61": [2.77, 4.81, 2.62], "O62": [3.82, 3.63, 0.17], "O69": [5.46, 3.82, 2.52], "O70": [1.19, 2.58, 9.75], "O74": [5.44, 2.46, 4.71], "O75": [4.39, 6.86, 3.19], "O76": [9.67, 1.09, 2.35], "O78": [3.32, 9.3, 2.89], "O79": [7.17, 1.95, 1.66], "O80": [3.02, 0.55, 5.6], "O82": [4.23, 7.85, 0.38], "O85": [8.39, 9.9, 3.55], "O89": [2.17, 10.46, 9.48], "O92": [11.17, 8.85, 1.73], "O93": [4.18, 0.79, 3.19], "O95": [10.15, 11.31, 10.55], "O97": [3.66, 9.89, 7.59], "O100": [6.65, 0.43, 3.48], "O101": [5.2, 6.03, 9.07], "O104": [0.54, 10.04, 7.11], "O106": [0.53, 1.95, 4.58], "O107": [8.68, 9.94, 8.88], "Si110": [2.7, 12.38, 2.6]}}, {"charge": "−1", "unpaired_electrons": 1, "carriers": "on or beside the defect", "formation_energy_in_r2scan_ev": 12.98, "correction_included_in_hse06_ev": 0.12, "bonds_of_the_added_Si": "O at 1.76, Al at 2.41, Al at 2.49 Å", "new_bonds_between_anions": ["O93–Si110 at 1.76 Å"], "shortest_new_or_shortened_unbridged_contacts_between_the_films_cations": ["Al21–Al38 at 2.85 Å"], "atoms_with_most_spin": [{"atom": "Si110", "spin": 0.31}, {"atom": "Al21", "spin": 0.24, "from_the_added_atom_angstrom": 2.5, "bonds": "O at 1.73, O at 1.82, O at 1.83, Al at 2.85 Å"}], "other_minima": [{"uncorrected_energy_over_this_in_hse06_ev": 0.09, "unpaired_electrons": 1}], "unpaired_electrons_tried_in_either_method": [1], "starts": {"HSE06": 2, "r²SCAN": 20}, "largest_force_ev_per_angstrom": 0.037, "relaxed_positions_of_atoms_that_moved_over_0.15_angstrom": {"Al2": [4.63, 3.95, 8.92], "Al3": [6.32, 9.75, 0.42], "Al6": [9.37, 10.55, 7.36], "Al11": [2.18, 10.86, 7.55], "Al12": [3.55, 9.28, 9.3], "Al14": [2.0, 1.88, 5.55], "Al16": [10.9, 11.45, 3.61], "Al19": [3.87, 3.65, 1.93], "Al21": [4.14, -0.19, 1.7], "Al23": [0.23, 1.83, 0.81], "Al26": [1.59, 8.76, 3.36], "Al32": [4.35, 8.26, 2.12], "Al33": [7.96, 0.37, 2.22], "Al34": [0.81, 10.05, 10.61], "Al38": [3.03, 2.13, 10.26], "Al40": [4.82, 0.72, 4.94], "Al41": [5.7, 6.84, 0.06], "Al43": [6.56, 2.48, 3.27], "Al44": [0.51, 2.41, 8.21], "O48": [0.78, 10.0, 4.37], "O50": [1.63, 1.49, 7.26], "O54": [5.45, 9.66, 1.96], "O61": [2.82, 4.92, 2.57], "O62": [3.89, 3.53, 0.19], "O70": [1.32, 2.49, 9.81], "O76": [9.64, 1.12, 2.37], "O78": [3.02, 9.34, 2.45], "O79": [7.11, 1.97, 1.63], "O80": [3.1, 0.52, 5.58], "O82": [4.26, 7.87, 0.41], "O85": [8.25, 9.86, 3.47], "O89": [2.16, 10.43, 9.49], "O92": [10.92, 8.86, 1.72], "O93": [4.14, 0.72, 3.17], "O95": [10.18, 11.33, 10.59], "O97": [3.6, 9.79, 7.56], "O100": [6.85, 0.68, 3.68], "O101": [5.23, 6.03, 9.11], "O104": [0.58, 10.03, 7.07], "O106": [0.44, 1.95, 4.68], "O107": [8.76, 9.93, 8.9], "Si110": [2.62, 12.64, 2.96]}}, {"charge": "−2", "unpaired_electrons": 0, "lowest_of_the_charges_tried_at_fermi_levels": "above 4.59 eV", "formation_energy_in_r2scan_ev": 16.18, "correction_included_in_hse06_ev": 0.65, "bonds_of_the_added_Si": "Al at 2.31, Al at 2.34, Al at 2.44, Al at 2.48, Al at 2.59 Å", "unpaired_electrons_tried_in_either_method": [0], "starts": {"HSE06": 1, "r²SCAN": 11}, "largest_force_ev_per_angstrom": 0.011, "relaxed_positions_of_atoms_that_moved_over_0.15_angstrom": {"Al6": [9.32, 10.48, 7.42], "Al9": [5.53, 5.42, 3.19], "Al11": [2.15, 10.89, 7.57], "Al14": [2.07, 1.9, 5.52], "Al16": [11.01, 11.44, 3.44], "Al19": [3.75, 3.38, 1.92], "Al21": [4.22, -0.23, 2.37], "Al23": [0.26, 1.85, 0.69], "Al32": [4.29, 8.23, 2.17], "Al33": [8.03, 0.34, 2.28], "Al34": [0.86, 10.14, 10.66], "Al35": [9.91, 5.49, 7.29], "Al38": [2.74, 2.44, 9.97], "Al40": [4.93, 0.82, 5.09], "Al43": [6.39, 2.27, 3.31], "Al44": [0.32, 2.47, 7.98], "O46": [7.22, 8.12, 4.93], "O48": [0.81, 10.07, 4.42], "O50": [1.55, 1.51, 7.17], "O51": [0.37, 3.26, 1.77], "O54": [5.42, 9.62, 2.08], "O56": [5.7, 0.93, 6.7], "O64": [7.97, 10.72, 6.34], "O65": [0.51, 4.0, 7.14], "O69": [5.35, 3.75, 2.54], "O70": [1.06, 2.75, 9.52], "O74": [5.62, 2.61, 4.9], "O75": [4.35, 6.82, 3.1], "O76": [9.66, 1.08, 2.37], "O78": [3.14, 9.26, 2.93], "O79": [7.1, 1.9, 1.67], "O80": [3.16, 0.57, 5.53], "O82": [4.19, 7.92, 0.44], "O84": [3.01, 3.31, 5.8], "O85": [8.24, 9.75, 3.44], "O89": [2.14, 10.48, 9.45], "O90": [10.14, 7.74, 4.59], "O92": [11.02, 8.88, 1.75], "O93": [4.86, 1.03, 3.31], "O95": [10.13, 11.33, 10.45], "O97": [3.62, 9.87, 7.58], "O98": [0.43, 5.82, 9.03], "O100": [7.18, 0.68, 3.84], "O102": [7.62, 7.74, 7.55], "O103": [0.4, 7.38, 7.18], "O104": [0.56, 10.04, 7.13], "O106": [0.7, 2.0, 4.44], "O107": [8.65, 9.9, 8.92], "O109": [9.38, 5.41, 5.6], "Si110": [2.41, 12.22, 2.07]}}]}